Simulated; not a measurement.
{"series": "Ions by the loss of X from Al(CF3)X2, in the gas", "what_changes": "the ligand X", "about": "These values are gathered from the members' own records, and the series may have further members that aren't given here. A pair of members is compared in the methods that have both. The methods disagree on it if two put it in opposite orders, each by more than any stated margin, and it's otherwise too close to tell if one is within that margin. Signs are counted likewise. A percentage is null where the mean size is within the margin. Agreement between methods doesn't show that they're right.", "quantities": [{"quantity": "the threshold at 0 K of dissociative attachment, with the electron on what is lost, in eV", "methods_and_checks": ["A threshold is the least energy that an electron has to bring for the parts at rest, with no barrier or resonance calculated, and a negative one means that the step gives out energy. Single points in PySCF, in a triple-zeta basis with diffuse functions (quadruple zeta for CCSD(T)), on ωB97X-D3(BJ) structures, with a shared spin–orbit shift and, unless the value is vertical, zero-point energy. A member may never have been made. Each ion has the lowest form that any start reached. Other isomers weren't searched for, and may lie lower. Thresholds of attachment aren't checked against measurements."], "members": [{"member": "e⁻ + AlH2(CF3) → AlH(CF3) + H⁻ (X = H)", "ωB97M-V": 2.87, "PBE0-D3(BJ)": 2.78, "r²SCAN-D4": 2.72, "B2GP-PLYP-D3(BJ)": 3.0, "CCSD(T)": 2.87}, {"member": "e⁻ + AlMe2(CF3) → AlMe(CF3) + CH3⁻ (X = Me)", "ωB97M-V": 3.61, "PBE0-D3(BJ)": 3.49, "r²SCAN-D4": 3.42, "B2GP-PLYP-D3(BJ)": 3.54, "CCSD(T)": 3.53}, {"member": "e⁻ + Al(CF3)Cl2 → Al(CF3)Cl + Cl⁻ (X = Cl)", "ωB97M-V": 1.46, "PBE0-D3(BJ)": 1.33, "r²SCAN-D4": 1.34, "B2GP-PLYP-D3(BJ)": 1.42, "CCSD(T)": 1.48}], "agreement": {"margin": 0.05, "all methods": {"on_each_member's_sign": {"agree": 3, "disagree": 0}, "on_each_pair's_order": {"agree": 3, "disagree": 0}}, "PBE0-D3(BJ) against ωB97M-V": {"on_each_member's_sign": {"agree": 3, "disagree": 0}, "on_each_pair's_order": {"agree": 3, "disagree": 0}, "mean_difference": -0.113, "mean_absolute_difference_as_percent_of_the_mean_size": 4.3, "mean_absolute_difference_in_changes_between_members_as_percent_of_their_mean_size": 1.9}, "r²SCAN-D4 against ωB97M-V": {"on_each_member's_sign": {"agree": 3, "disagree": 0}, "on_each_pair's_order": {"agree": 3, "disagree": 0}, "mean_difference": -0.153, "mean_absolute_difference_as_percent_of_the_mean_size": 5.8, "mean_absolute_difference_in_changes_between_members_as_percent_of_their_mean_size": 3.3}, "B2GP-PLYP-D3(BJ) against ωB97M-V": {"on_each_member's_sign": {"agree": 3, "disagree": 0}, "on_each_pair's_order": {"agree": 3, "disagree": 0}, "mean_difference": 0.00667, "mean_absolute_difference_as_percent_of_the_mean_size": 3.0, "mean_absolute_difference_in_changes_between_members_as_percent_of_their_mean_size": 9.3}, "CCSD(T) against ωB97M-V": {"on_each_member's_sign": {"agree": 3, "disagree": 0}, "on_each_pair's_order": {"agree": 3, "disagree": 0}, "mean_difference": -0.02, "mean_absolute_difference_as_percent_of_the_mean_size": 1.3, "mean_absolute_difference_in_changes_between_members_as_percent_of_their_mean_size": 4.7}}}, {"quantity": "the threshold at 0 K of dissociative ionisation, in eV", "methods_and_checks": ["A threshold is the least energy that an electron has to bring for the parts at rest, with no barrier or resonance calculated, and a negative one means that the step gives out energy. Single points in PySCF, in a triple-zeta basis with diffuse functions (quadruple zeta for CCSD(T)), on ωB97X-D3(BJ) structures, with a shared spin–orbit shift and, unless the value is vertical, zero-point energy. A member may never have been made. Each ion has the lowest form that any start reached. Other isomers weren't searched for, and may lie lower. The check that follows covers only the members that are marked as within it. On 16 measured thresholds of dissociative ionisation (of halomethanes, three hydrides and three carbonyls), ωB97M-V is off by a mean of 0.25 eV (2.1%), which passes the limit of 3% that was set beforehand, as do its trends."], "members": [{"member": "e⁻ + AlH2(CF3) → AlH(CF3)⁺ (rearranged) + H + 2 e⁻ (X = H)", "note": "AlH(CF3)⁺ has 1 stretched or broken C–F bond (2.90 Å) and 1 new Al–F contact at a bonding distance (1.62 Å). So this value isn't comparable with an intact ion's.", "ωB97M-V": 9.67, "PBE0-D3(BJ)": 9.76, "r²SCAN-D4": 9.72, "B2GP-PLYP-D3(BJ)": 9.58, "CCSD(T)": 9.65}, {"member": "e⁻ + AlMe2(CF3) → AlMe(CF3)⁺ (rearranged) + CH3 + 2 e⁻ (X = Me)", "note": "AlMe(CF3)⁺ has 1 stretched or broken F–C bond (2.84 Å) and 1 new Al–F contact at a bonding distance (1.63 Å). So this value isn't comparable with an intact ion's.", "ωB97M-V": 9.38, "PBE0-D3(BJ)": 9.46, "r²SCAN-D4": 9.26, "B2GP-PLYP-D3(BJ)": 9.26, "CCSD(T)": 9.33}, {"member": "e⁻ + Al(CF3)Cl2 → Al(CF3)Cl⁺ (rearranged) + Cl + 2 e⁻ (X = Cl)", "note": "Al(CF3)Cl⁺ has 1 stretched or broken F–C bond (2.95 Å) and 1 new Al–F contact at a bonding distance (1.61 Å). So this value isn't comparable with an intact ion's.", "ωB97M-V": 11.4, "PBE0-D3(BJ)": 11.53, "r²SCAN-D4": 11.49, "B2GP-PLYP-D3(BJ)": 11.3, "CCSD(T)": 11.34}], "agreement": {"margin": 0.05, "all methods": {"on_each_member's_sign": {"agree": 3, "disagree": 0}, "on_each_pair's_order": {"agree": 3, "disagree": 0}}, "PBE0-D3(BJ) against ωB97M-V": {"on_each_member's_sign": {"agree": 3, "disagree": 0}, "on_each_pair's_order": {"agree": 3, "disagree": 0}, "mean_difference": 0.1, "mean_absolute_difference_as_percent_of_the_mean_size": 1.0, "mean_absolute_difference_in_changes_between_members_as_percent_of_their_mean_size": 2.5}, "r²SCAN-D4 against ωB97M-V": {"on_each_member's_sign": {"agree": 3, "disagree": 0}, "on_each_pair's_order": {"agree": 3, "disagree": 0}, "mean_difference": 0.00667, "mean_absolute_difference_as_percent_of_the_mean_size": 0.9, "mean_absolute_difference_in_changes_between_members_as_percent_of_their_mean_size": 10.4}, "B2GP-PLYP-D3(BJ) against ωB97M-V": {"on_each_member's_sign": {"agree": 3, "disagree": 0}, "on_each_pair's_order": {"agree": 3, "disagree": 0}, "mean_difference": -0.103, "mean_absolute_difference_as_percent_of_the_mean_size": 1.0, "mean_absolute_difference_in_changes_between_members_as_percent_of_their_mean_size": 1.5}, "CCSD(T) against ωB97M-V": {"on_each_member's_sign": {"agree": 3, "disagree": 0}, "on_each_pair's_order": {"agree": 3, "disagree": 0}, "mean_difference": -0.0433, "mean_absolute_difference_as_percent_of_the_mean_size": 0.4, "mean_absolute_difference_in_changes_between_members_as_percent_of_their_mean_size": 2.0}}}, {"quantity": "the threshold at 0 K of dissociative attachment, with the electron on what remains, in eV", "methods_and_checks": ["A threshold is the least energy that an electron has to bring for the parts at rest, with no barrier or resonance calculated, and a negative one means that the step gives out energy. Single points in PySCF, in a triple-zeta basis with diffuse functions (quadruple zeta for CCSD(T)), on ωB97X-D3(BJ) structures, with a shared spin–orbit shift and, unless the value is vertical, zero-point energy. A member may never have been made. Each ion has the lowest form that any start reached. Other isomers weren't searched for, and may lie lower. Thresholds of attachment aren't checked against measurements."], "members": [{"member": "e⁻ + AlH2(CF3) → AlH(CF3)⁻ + H (X = H)", "ωB97M-V": 1.72, "PBE0-D3(BJ)": 1.64, "r²SCAN-D4": 1.72, "B2GP-PLYP-D3(BJ)": 1.75, "CCSD(T)": 1.67}, {"member": "e⁻ + AlMe2(CF3) → AlMe(CF3)⁻ + CH3 (X = Me)", "ωB97M-V": 1.88, "PBE0-D3(BJ)": 1.85, "r²SCAN-D4": 1.76, "B2GP-PLYP-D3(BJ)": 1.85, "CCSD(T)": 1.76}, {"member": "e⁻ + Al(CF3)Cl2 → Al(CF3)Cl⁻ + Cl (X = Cl)", "ωB97M-V": 2.55, "PBE0-D3(BJ)": 2.59, "r²SCAN-D4": 2.73, "B2GP-PLYP-D3(BJ)": 2.58, "CCSD(T)": 2.52}], "agreement": {"margin": 0.05, "all methods": {"on_each_member's_sign": {"agree": 3, "disagree": 0}, "on_each_pair's_order": {"agree": 2, "disagree": 0, "too_close_to_tell": 1}}, "PBE0-D3(BJ) against ωB97M-V": {"on_each_member's_sign": {"agree": 3, "disagree": 0}, "on_each_pair's_order": {"agree": 3, "disagree": 0}, "mean_difference": -0.0233, "mean_absolute_difference_as_percent_of_the_mean_size": 2.4, "mean_absolute_difference_in_changes_between_members_as_percent_of_their_mean_size": 14.5}, "r²SCAN-D4 against ωB97M-V": {"on_each_member's_sign": {"agree": 3, "disagree": 0}, "on_each_pair's_order": {"agree": 2, "disagree": 0, "too_close_to_tell": 1}, "mean_difference": 0.02, "mean_absolute_difference_as_percent_of_the_mean_size": 4.9, "mean_absolute_difference_in_changes_between_members_as_percent_of_their_mean_size": 36.1}, "B2GP-PLYP-D3(BJ) against ωB97M-V": {"on_each_member's_sign": {"agree": 3, "disagree": 0}, "on_each_pair's_order": {"agree": 3, "disagree": 0}, "mean_difference": 0.01, "mean_absolute_difference_as_percent_of_the_mean_size": 1.5, "mean_absolute_difference_in_changes_between_members_as_percent_of_their_mean_size": 7.2}, "CCSD(T) against ωB97M-V": {"on_each_member's_sign": {"agree": 3, "disagree": 0}, "on_each_pair's_order": {"agree": 3, "disagree": 0}, "mean_difference": -0.0667, "mean_absolute_difference_as_percent_of_the_mean_size": 3.3, "mean_absolute_difference_in_changes_between_members_as_percent_of_their_mean_size": 10.8}}}]}